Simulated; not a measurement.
{"formula": "K2SeI6", "space_group": "I4/m", "property": "electric field gradients and quadrupole couplings", "method": {"name": "r²SCAN+rVV10", "program": "dft", "known_error": "In our tests on 74 crystals, 83 quadrupole couplings of various elements lay typically 10% from the measured ones, and within 25% four times in five, though small ones can be far off."}, "notes": ["The gradients are for atoms at rest. Vzz is the tensor's principal value of largest size. A coupling is the size of eQVzz/h, for the isotope's tabulated quadrupole moment Q (Stone, IAEA, INDC(NDS)-0833, 2021). A site's number counts its element's sites in the structure's order.", "Spin–orbit coupling is left out, which can move the gradients at and beside I. In our tests it moved some heavy elements' by next to nothing, and Bi's in Bi₂Se₃ by over half.", "The remaining notes are on the crystal's structure and ground state.", "The gap of a halide in r²SCAN+rVV10 is typically 25 to 35% too narrow, by our tests.", "With spin–orbit coupling a gap in r²SCAN+rVV10 is usually too narrow, so it needn't be nearer the real one than the gap without."], "structure": {"cell": {"a": 7.635, "c": 11.921}, "sites": [["K", "4d", 0, 0.5, 0.25], ["Se", "2a", 0, 0, 0], ["I", "4e", 0, 0, 0.2366], ["I", "8h", 0.1993, 0.3117, 0]], "relaxed_in": "r²SCAN+rVV10", "starting_structure": "a calculated one, made by putting other elements into a structure from the Materials Project or the Crystallography Open Database and relaxing it with the learned potential PET-OMat"}, "values": {"sites": {"K": {"Vzz_1e21_V_per_m2": -0.66, "asymmetry": 0.0, "isotope": "39K", "quadrupole_coupling_size_MHz": 0.967, "highest_NQR_line_MHz": 0.484}, "Se": {"Vzz_1e21_V_per_m2": 3.52, "asymmetry": 0.0}, "I1": {"Vzz_1e21_V_per_m2": 68.5, "asymmetry": 0.0, "Vzz_axis": "along c (towards a neighbouring Se)", "isotope": "127I", "quadrupole_coupling_size_MHz": 1140, "highest_NQR_line_MHz": 342}, "I2": {"Vzz_1e21_V_per_m2": 69.8, "asymmetry": 0.03, "Vzz_axis": "at right angles to c (towards a neighbouring Se)", "isotope": "127I", "quadrupole_coupling_size_MHz": 1162, "highest_NQR_line_MHz": 348}}}, "ground_state": {"method": "r²SCAN+rVV10", "program": "dft", "energy_above_hull_meV_per_atom": 25, "magnetic_order": "none"}, "notes_on_the_results": {"notes": ["By Löwdin's projections, I1's p orbital along the axis of Vzz holds 1.44 electrons, and the two across it 1.94 each on average; I2's p orbital along the axis of Vzz holds 1.43 electrons, and the two across it 1.93 each on average. These counts move charge from anions to cations, so they compare only between sites with like neighbours, and to about 0.03 electron. In our tests such counts followed large changes of a gradient, but not always those of about 10%."]}, "run_times": {"this_property": ["r²SCAN+rVV10 single point with electric field gradients (9 atoms, 5×5×5 k-mesh): 25 s on 4 vCPUs (Intel Xeon).", "r²SCAN+rVV10 single point (9 atoms, 5×5×5 k-mesh): 41 s on 4 vCPUs (Intel Xeon).", "Together these used 4.4 vCPU-minutes."]}}